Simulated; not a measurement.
{"material": "monolayer WS₂ on V(100)", "family": "contacts to monolayer semiconductors", "design": {"channel": "WS2", "contact": "V", "face": "(100)"}, "system": "monolayer WS₂ on V(100)", "channel": "WS₂", "contact": "V", "contact_structure": "bcc", "contact_face": "(100)", "method": "One unstrained sheet on a slab of the contact, relaxed in r²SCAN+rVV10 by our DFT code, with 0.1 eV of Gaussian smearing, from a structure that the learned potential PET-MAD had chosen and relaxed. The free sheet's HSE06 band edges, with spin–orbit shifts from r²SCAN in VASP, are placed by the electrostatic potential at the sheet's innermost atoms. The values are the cells' weighted mean.", "check_against_measurements": {"summary": "Against published spectra of 18 monolayers on clean conductors (such as those of Bruix et al.), hole barriers were 0.20 eV off (root mean square, and 0.64 at worst), and the change from one channel to another 0.13 eV off, while three monolayer transistors' electron barriers (Xing et al. and Liu et al.) were 0.16 to 0.63 eV under the calculated ones. The change from one contact to another is much less sure: in those spectra it was 0.23 eV off, no better than predicting no change (0.20), and in devices, mostly of thicker flakes that were calculated as one sheet, it was 0.34 eV off against 0.42, a gain that rests on one laboratory's series, with only 5 of 14 large calculated changes measured at half their size or more. One more measured contact gave no result, as its relaxation didn't settle. A later comparison, with one spectrum each of MoSSe, WSSe, PtTe₂, phosphorene, arsenene and PbI₂ (such as that of Sakano et al.), was worse: their hole barriers were 0.38 eV off (0.73 for phosphorene), and a change of channel 0.41 eV, against 0.73 for predicting none. Beyond those, only the dichalcogenides of Mo and W, PtSe₂, InSe and GaSe were compared. The other properties, the metallic compounds and most of the other contacts weren't.", "properties": {"electron barrier": {"bar": "missed, with an error of 0.23 eV in a change of contact in spectra, against 0.20 for predicting no change, though it met the bar in devices and, over all the spectra, for a change of channel", "least_change_taken_as_resolved": "0.45 eV"}, "hole barrier": {"bar": "missed, with an error of 0.23 eV in a change of contact in spectra, against 0.20 for predicting no change, though it met the bar in devices and, over all the spectra, for a change of channel", "least_change_taken_as_resolved": "0.45 eV"}}, "failed": {"a barrier's change between two contacts, against spectra": "an error in a change of 0.23 eV, against a bar of 0.40 and 0.20 for predicting no change, though it beat that against devices"}}, "limits": "This is an ideal, clean and static contact to an undoped sheet, unlike a metal that is evaporated straight onto one. The free sheet's edges are moved rigidly, which leaves out the contact's screening of the gap and the mixing of their states. Barriers read from transistors can be far lower. Only pure Fe, Co and Ni have spin, and no charge density wave is looked for, though a contact's free top layer can relax into one. The sheet can shift one thin slab's work function by up to about 0.3 eV.", "caution": "Some of these results are doubtful; see the notes after them.", "definitions": "The electron barrier is the sheet's conduction edge less the Fermi level, and the hole barrier the Fermi level less its valence edge. The spacing is between the two facing planes of atoms. The work of separation parts the two without letting either relax.", "free_sheet": {"structure": "2H", "lattice_A": [3.17, 3.17], "ionisation_energy_eV": 5.89, "electron_affinity_eV": 3.823}, "values": {"electron_barrier_eV": 0.857, "hole_barrier_eV": 1.209, "work_function_of_slab_underside_eV": 3.935, "vacuum_level_change_on_adding_sheet_eV": 0.676, "rigid_work_of_separation_J_per_m2": 2.782, "spacing_between_outer_planes_A": 1.949}, "cells": [{"contact_thickness": "6 planes", "contact_strains": [0.026, -0.0419], "area_A2": 104.4, "weight": 0.5, "values": {"electron_barrier_eV": 0.85, "hole_barrier_eV": 1.217, "work_function_of_slab_underside_eV": 3.937, "vacuum_level_change_on_adding_sheet_eV": 0.671, "rigid_work_of_separation_J_per_m2": 2.747, "spacing_between_outer_planes_A": 1.97}, "largest_force_eV_per_A": 0.037, "structure_from_learned_potential": {"cell_A": [[-9.509, 0.0, 0.0], [3.17, -10.98, 0.0], [0.0, 0.0, 26.756]], "symbols": ["W", "S", "S", "W", "S", "S", "W", "S", "S", "W", "S", "S", "W", "S", "S", "W", "S", "S", "W", "S", "S", "W", "S", "S", "W", "S", "S", "W", "S", "S", "W", "S", "S", "W", "S", "S", "V", "V", "V", "V", "V", "V", "V", "V", "V", "V", "V", "V", "V", "V", "V", "V", "V", "V", "V", "V", "V", "V", "V", "V", "V", "V", "V", "V", "V", "V", "V", "V", "V", "V", "V", "V", "V", "V", "V", "V", "V", "V", "V", "V", "V", "V", "V", "V", "V", "V", "V", "V", "V", "V", "V", "V", "V", "V", "V", "V", "V", "V", "V", "V", "V", "V", "V", "V", "V", "V", "V", "V"], "positions_A": [[-9.269, -12.6, 18.067], [-9.28, -10.798, 19.672], [-9.233, -10.664, 16.518], [-10.849, -9.833, 18.132], [-10.845, -8.037, 19.749], [-10.805, -7.932, 16.578], [-12.398, -7.082, 18.206], [-12.448, -5.228, 19.68], [-12.565, -5.505, 15.273], [-6.097, -12.595, 18.09], [-6.069, -10.804, 19.696], [-6.103, -10.723, 16.584], [-7.664, -9.852, 18.188], [-7.632, -8.009, 19.756], [-7.64, -8.001, 16.66], [-9.251, -7.106, 18.221], [-9.28, -5.224, 19.697], [-9.353, -5.37, 16.533], [-10.893, -4.369, 18.125], [-10.859, -2.528, 19.627], [-10.854, -2.602, 16.41], [-2.896, -12.595, 18.04], [-2.907, -10.8, 19.649], [-2.924, -10.712, 16.498], [-4.5, -9.837, 18.147], [-4.468, -8.018, 19.742], [-4.456, -7.965, 16.613], [-6.034, -7.066, 18.193], [-6.071, -5.201, 19.674], [-6.123, -5.302, 16.508], [-7.69, -4.365, 18.106], [-7.656, -2.519, 19.612], [-7.689, -2.562, 16.471], [-4.484, -4.348, 18.089], [-4.502, -2.526, 19.596], [-4.458, -2.579, 16.325], [-5.982, -1.791, 14.735], [-2.902, -1.292, 14.718], [0.041, 0.032, 14.253], [-4.951, -4.38, 14.586], [-1.95, -3.685, 14.343], [0.615, -2.553, 14.421], [-4.203, -7.322, 14.31], [-1.12, -6.51, 14.51], [1.672, -5.307, 14.559], [-3.401, -10.107, 14.254], [-0.557, -9.352, 14.529], [2.192, -8.112, 14.282], [-4.743, -0.059, 13.034], [1.286, -10.07, 12.998], [-5.318, -9.128, 12.926], [-3.986, -2.73, 12.977], [-1.086, -1.8, 12.893], [-7.67, -0.921, 12.947], [-3.142, -5.483, 12.863], [-0.191, -4.569, 12.948], [-6.862, -3.628, 13.029], [-2.341, -8.261, 12.969], [0.531, -7.316, 12.935], [-6.078, -6.366, 12.99], [-0.528, -9.15, 11.462], [2.377, -8.235, 11.462], [-4.226, -7.32, 11.462], [-2.905, -0.915, 11.462], [0.0, 0.0, 11.462], [-3.434, -10.065, 11.462], [-2.113, -3.66, 11.462], [0.792, -2.745, 11.462], [-5.811, -1.83, 11.462], [-1.321, -6.405, 11.462], [1.585, -5.49, 11.462], [-5.018, -4.575, 11.462], [0.528, -7.32, 9.886], [-6.075, -6.405, 9.886], [-3.17, -5.49, 9.886], [1.321, -10.065, 9.886], [-5.283, -9.15, 9.886], [-2.377, -8.235, 9.886], [-1.056, -1.83, 9.886], [-7.66, -0.915, 9.886], [-4.754, 0.0, 9.886], [-0.264, -4.575, 9.886], [-6.867, -3.66, 9.886], [-3.962, -2.745, 9.886], [1.585, -5.49, 8.369], [-5.018, -4.575, 8.369], [-2.113, -3.66, 8.369], [2.377, -8.235, 8.369], [-4.226, -7.32, 8.369], [-1.321, -6.405, 8.369], [0.0, 0.0, 8.369], [-3.434, -10.065, 8.369], [-0.528, -9.15, 8.369], [0.792, -2.745, 8.369], [-5.811, -1.83, 8.369], [-2.905, -0.915, 8.369], [-6.867, -3.66, 7.0], [-3.962, -2.745, 7.0], [-1.056, -1.83, 7.0], [-6.075, -6.405, 7.0], [-3.17, -5.49, 7.0], [-0.264, -4.575, 7.0], [-5.283, -9.15, 7.0], [-2.377, -8.235, 7.0], [0.528, -7.32, 7.0], [-7.66, -0.915, 7.0], [-4.754, 0.0, 7.0], [1.321, -10.065, 7.0]]}, "structure_after_dft": {"cell_A": [[-9.509, 0.0, 0.0], [3.17, -10.98, 0.0], [0.0, 0.0, 26.756]], "symbols": ["W", "S", "S", "W", "S", "S", "W", "S", "S", "W", "S", "S", "W", "S", "S", "W", "S", "S", "W", "S", "S", "W", "S", "S", "W", "S", "S", "W", "S", "S", "W", "S", "S", "W", "S", "S", "V", "V", "V", "V", "V", "V", "V", "V", "V", "V", "V", "V", "V", "V", "V", "V", "V", "V", "V", "V", "V", "V", "V", "V", "V", "V", "V", "V", "V", "V", "V", "V", "V", "V", "V", "V", "V", "V", "V", "V", "V", "V", "V", "V", "V", "V", "V", "V", "V", "V", "V", "V", "V", "V", "V", "V", "V", "V", "V", "V", "V", "V", "V", "V", "V", "V", "V", "V", "V", "V", "V", "V"], "positions_A": [[-9.315, -12.865, 18.039], [-9.28, -11.057, 19.637], [-9.228, -10.922, 16.471], [-10.835, -10.08, 18.09], [-10.849, -8.288, 19.713], [-10.781, -8.144, 16.531], [-12.343, -7.258, 18.168], [-12.496, -5.481, 19.725], [-12.504, -5.643, 15.2], [-6.118, -12.855, 18.054], [-6.066, -11.056, 19.661], [-6.114, -10.985, 16.541], [-7.658, -10.106, 18.148], [-7.605, -8.275, 19.731], [-7.635, -8.253, 16.624], [-9.224, -7.357, 18.204], [-9.272, -5.484, 19.704], [-9.373, -5.645, 16.505], [-10.903, -4.737, 18.139], [-10.892, -2.808, 19.587], [-10.899, -2.926, 16.466], [-2.923, -12.839, 18.027], [-2.909, -11.04, 19.614], [-2.91, -10.955, 16.464], [-4.5, -10.092, 18.096], [-4.45, -8.259, 19.676], [-4.405, -8.177, 16.565], [-6.031, -7.299, 18.15], [-6.101, -5.466, 19.664], [-6.11, -5.549, 16.454], [-7.703, -4.635, 18.078], [-7.676, -2.777, 19.581], [-7.71, -2.816, 16.464], [-4.524, -4.619, 18.102], [-4.537, -2.776, 19.593], [-4.524, -2.833, 16.377], [-5.902, -1.886, 14.702], [-2.758, -1.218, 14.493], [0.028, -0.077, 14.177], [-4.908, -4.548, 14.589], [-1.843, -3.782, 14.294], [0.753, -2.838, 14.385], [-4.135, -7.487, 14.272], [-1.07, -6.664, 14.438], [1.678, -5.334, 14.615], [-3.441, -10.216, 14.32], [-0.538, -9.439, 14.479], [2.364, -8.246, 14.257], [-4.745, -0.085, 12.989], [1.31, -10.09, 12.952], [-5.298, -9.17, 12.88], [-3.959, -2.754, 12.988], [-1.052, -1.854, 12.867], [-7.657, -0.964, 12.918], [-3.132, -5.532, 12.843], [-0.174, -4.64, 12.899], [-6.82, -3.655, 13.004], [-2.33, -8.324, 12.921], [0.578, -7.368, 12.932], [-6.069, -6.39, 12.988], [-0.528, -9.15, 11.459], [2.377, -8.235, 11.459], [-4.226, -7.32, 11.459], [-2.905, -0.915, 11.459], [0.0, 0.0, 11.459], [-3.434, -10.065, 11.459], [-2.113, -3.66, 11.459], [0.792, -2.745, 11.459], [-5.811, -1.83, 11.459], [-1.321, -6.405, 11.459], [1.585, -5.49, 11.459], [-5.018, -4.575, 11.459], [0.528, -7.32, 9.904], [-6.075, -6.405, 9.904], [-3.17, -5.49, 9.904], [1.321, -10.065, 9.904], [-5.283, -9.15, 9.904], [-2.377, -8.235, 9.904], [-1.056, -1.83, 9.904], [-7.66, -0.915, 9.904], [-4.754, 0.0, 9.904], [-0.264, -4.575, 9.904], [-6.867, -3.66, 9.904], [-3.962, -2.745, 9.904], [1.585, -5.49, 8.412], [-5.018, -4.575, 8.412], [-2.113, -3.66, 8.412], [2.377, -8.235, 8.412], [-4.226, -7.32, 8.412], [-1.321, -6.405, 8.412], [0.0, 0.0, 8.412], [-3.434, -10.065, 8.412], [-0.528, -9.15, 8.412], [0.792, -2.745, 8.412], [-5.811, -1.83, 8.412], [-2.905, -0.915, 8.412], [-6.867, -3.66, 7.076], [-3.962, -2.745, 7.076], [-1.056, -1.83, 7.076], [-6.075, -6.405, 7.076], [-3.17, -5.49, 7.076], [-0.264, -4.575, 7.076], [-5.283, -9.15, 7.076], [-2.377, -8.235, 7.076], [0.528, -7.32, 7.076], [-7.66, -0.915, 7.076], [-4.754, 0.0, 7.076], [1.321, -10.065, 7.076]]}}, {"contact_thickness": "7 planes", "contact_strains": [0.026, -0.0419], "area_A2": 104.4, "weight": 0.5, "values": {"electron_barrier_eV": 0.864, "hole_barrier_eV": 1.202, "work_function_of_slab_underside_eV": 3.934, "vacuum_level_change_on_adding_sheet_eV": 0.682, "rigid_work_of_separation_J_per_m2": 2.817, "spacing_between_outer_planes_A": 1.928}, "largest_force_eV_per_A": 0.023, "structure_from_learned_potential": {"cell_A": [[-9.509, 0.0, 0.0], [3.17, -10.98, 0.0], [0.0, 0.0, 28.276]], "symbols": ["W", "S", "S", "W", "S", "S", "W", "S", "S", "W", "S", "S", "W", "S", "S", "W", "S", "S", "W", "S", "S", "W", "S", "S", "W", "S", "S", "W", "S", "S", "W", "S", "S", "W", "S", "S", "V", "V", "V", "V", "V", "V", "V", "V", "V", "V", "V", "V", "V", "V", "V", "V", "V", "V", "V", "V", "V", "V", "V", "V", "V", "V", "V", "V", "V", "V", "V", "V", "V", "V", "V", "V", "V", "V", "V", "V", "V", "V", "V", "V", "V", "V", "V", "V", "V", "V", "V", "V", "V", "V", "V", "V", "V", "V", "V", "V", "V", "V", "V", "V", "V", "V", "V", "V", "V", "V", "V", "V", "V", "V", "V", "V", "V", "V", "V", "V", "V", "V", "V", "V"], "positions_A": [[-10.579, -19.008, 19.584], [-10.594, -17.208, 21.19], [-10.545, -17.072, 18.036], [-12.163, -16.243, 19.651], [-12.158, -14.447, 21.269], [-12.12, -14.341, 18.098], [-13.713, -13.492, 19.727], [-13.76, -11.636, 21.198], [-13.884, -11.92, 16.794], [-7.409, -19.005, 19.607], [-7.382, -17.215, 21.214], [-7.416, -17.13, 18.103], [-8.977, -16.261, 19.708], [-8.946, -14.419, 21.276], [-8.954, -14.41, 18.18], [-10.565, -13.516, 19.741], [-10.594, -11.632, 21.214], [-10.669, -11.781, 18.05], [-12.206, -10.778, 19.641], [-12.17, -8.937, 21.143], [-12.164, -9.013, 17.917], [-4.209, -19.003, 19.558], [-4.22, -17.21, 21.167], [-4.238, -17.121, 18.016], [-5.814, -16.246, 19.666], [-5.782, -14.427, 21.262], [-5.77, -14.375, 18.134], [-7.348, -13.475, 19.713], [-7.385, -11.609, 21.193], [-7.436, -11.713, 18.026], [-9.003, -10.776, 19.624], [-8.968, -8.929, 21.128], [-9.0, -8.974, 17.986], [-5.796, -10.758, 19.607], [-5.813, -8.934, 21.113], [-5.772, -8.988, 17.843], [-5.602, -1.94, 16.037], [-2.81, -0.72, 16.088], [0.074, 0.195, 16.11], [-5.045, -4.784, 16.057], [-2.308, -3.534, 15.802], [0.819, -2.755, 15.831], [-4.216, -7.712, 16.248], [-1.274, -6.375, 15.775], [1.624, -5.541, 15.77], [-3.273, -10.104, 15.86], [-0.732, -8.941, 15.961], [2.203, -8.203, 16.267], [-4.679, 0.006, 14.473], [1.326, -10.032, 14.553], [-5.308, -9.136, 14.498], [-3.961, -2.739, 14.455], [-1.06, -1.791, 14.514], [-7.634, -0.911, 14.384], [-3.206, -5.495, 14.52], [-0.301, -4.553, 14.446], [-6.829, -3.689, 14.492], [-2.413, -8.204, 14.412], [0.518, -7.33, 14.47], [-6.059, -6.469, 14.558], [-0.528, -9.15, 12.967], [2.377, -8.235, 12.967], [-4.226, -7.32, 12.967], [-2.905, -0.915, 12.967], [0.0, 0.0, 12.967], [-3.434, -10.065, 12.967], [-2.113, -3.66, 12.967], [0.792, -2.745, 12.967], [-5.811, -1.83, 12.967], [-1.321, -6.405, 12.967], [1.585, -5.49, 12.967], [-5.018, -4.575, 12.967], [0.528, -7.32, 11.443], [-6.075, -6.405, 11.443], [-3.17, -5.49, 11.443], [1.321, -10.065, 11.443], [-5.283, -9.15, 11.443], [-2.377, -8.235, 11.443], [-1.056, -1.83, 11.443], [-7.66, -0.915, 11.443], [-4.754, 0.0, 11.443], [-0.264, -4.575, 11.443], [-6.867, -3.66, 11.443], [-3.962, -2.745, 11.443], [1.585, -5.49, 9.895], [-5.018, -4.575, 9.895], [-2.113, -3.66, 9.895], [2.377, -8.235, 9.895], [-4.226, -7.32, 9.895], [-1.321, -6.405, 9.895], [0.0, 0.0, 9.895], [-3.434, -10.065, 9.895], [-0.528, -9.15, 9.895], [0.792, -2.745, 9.895], [-5.811, -1.83, 9.895], [-2.905, -0.915, 9.895], [-6.867, -3.66, 8.369], [-3.962, -2.745, 8.369], [-1.056, -1.83, 8.369], [-6.075, -6.405, 8.369], [-3.17, -5.49, 8.369], [-0.264, -4.575, 8.369], [-5.283, -9.15, 8.369], [-2.377, -8.235, 8.369], [0.528, -7.32, 8.369], [-7.66, -0.915, 8.369], [-4.754, 0.0, 8.369], [1.321, -10.065, 8.369], [-5.811, -1.83, 7.0], [-2.905, -0.915, 7.0], [3.17, -10.98, 7.0], [-5.018, -4.575, 7.0], [-2.113, -3.66, 7.0], [0.792, -2.745, 7.0], [-4.226, -7.32, 7.0], [-1.321, -6.405, 7.0], [1.585, -5.49, 7.0], [-3.434, -10.065, 7.0], [-0.528, -9.15, 7.0], [2.377, -8.235, 7.0]]}, "structure_after_dft": {"cell_A": [[-9.509, 0.0, 0.0], [3.17, -10.98, 0.0], [0.0, 0.0, 28.276]], "symbols": ["W", "S", "S", "W", "S", "S", "W", "S", "S", "W", "S", "S", "W", "S", "S", "W", "S", "S", "W", "S", "S", "W", "S", "S", "W", "S", "S", "W", "S", "S", "W", "S", "S", "W", "S", "S", "V", "V", "V", "V", "V", "V", "V", "V", "V", "V", "V", "V", "V", "V", "V", "V", "V", "V", "V", "V", "V", "V", "V", "V", "V", "V", "V", "V", "V", "V", "V", "V", "V", "V", "V", "V", "V", "V", "V", "V", "V", "V", "V", "V", "V", "V", "V", "V", "V", "V", "V", "V", "V", "V", "V", "V", "V", "V", "V", "V", "V", "V", "V", "V", "V", "V", "V", "V", "V", "V", "V", "V", "V", "V", "V", "V", "V", "V", "V", "V", "V", "V", "V", "V"], "positions_A": [[-10.584, -19.139, 19.514], [-10.561, -17.352, 21.133], [-10.505, -17.188, 17.961], [-12.117, -16.366, 19.596], [-12.134, -14.575, 21.224], [-12.07, -14.431, 18.055], [-13.636, -13.549, 19.682], [-13.776, -11.756, 21.218], [-13.821, -12.013, 16.719], [-7.39, -19.137, 19.541], [-7.351, -17.351, 21.165], [-7.397, -17.258, 18.043], [-8.941, -16.39, 19.656], [-8.894, -14.558, 21.248], [-8.92, -14.528, 18.143], [-10.51, -13.637, 19.718], [-10.564, -11.753, 21.203], [-10.66, -11.932, 18.012], [-12.192, -11.008, 19.626], [-12.173, -9.084, 21.064], [-12.167, -9.204, 17.91], [-4.189, -19.12, 19.513], [-4.186, -17.335, 21.114], [-4.2, -17.234, 17.968], [-5.787, -16.38, 19.609], [-5.735, -14.548, 21.195], [-5.702, -14.472, 18.088], [-7.317, -13.588, 19.668], [-7.372, -11.736, 21.159], [-7.401, -11.843, 17.967], [-8.985, -10.912, 19.577], [-8.947, -9.052, 21.07], [-8.972, -9.104, 17.947], [-5.787, -10.902, 19.581], [-5.801, -9.059, 21.064], [-5.783, -9.121, 17.81], [-5.549, -2.069, 15.976], [-2.796, -0.661, 16.128], [0.13, 0.096, 16.1], [-5.02, -4.842, 16.048], [-2.169, -3.665, 15.773], [0.89, -2.863, 15.781], [-4.113, -7.701, 16.158], [-1.322, -6.407, 15.691], [1.603, -5.577, 15.818], [-3.126, -10.193, 15.813], [-0.619, -9.151, 15.94], [2.244, -8.198, 16.254], [-4.65, -0.054, 14.414], [1.368, -10.041, 14.527], [-5.273, -9.138, 14.52], [-3.92, -2.779, 14.451], [-1.06, -1.807, 14.516], [-7.623, -0.943, 14.364], [-3.209, -5.505, 14.491], [-0.282, -4.571, 14.401], [-6.809, -3.732, 14.447], [-2.384, -8.24, 14.405], [0.521, -7.35, 14.456], [-6.069, -6.488, 14.536], [-0.528, -9.15, 12.966], [2.377, -8.235, 12.966], [-4.226, -7.32, 12.966], [-2.905, -0.915, 12.966], [0.0, 0.0, 12.966], [-3.434, -10.065, 12.966], [-2.113, -3.66, 12.966], [0.792, -2.745, 12.966], [-5.811, -1.83, 12.966], [-1.321, -6.405, 12.966], [1.585, -5.49, 12.966], [-5.018, -4.575, 12.966], [0.528, -7.32, 11.457], [-6.075, -6.405, 11.457], [-3.17, -5.49, 11.457], [1.321, -10.065, 11.457], [-5.283, -9.15, 11.457], [-2.377, -8.235, 11.457], [-1.056, -1.83, 11.457], [-7.66, -0.915, 11.457], [-4.754, 0.0, 11.457], [-0.264, -4.575, 11.457], [-6.867, -3.66, 11.457], [-3.962, -2.745, 11.457], [1.585, -5.49, 9.924], [-5.018, -4.575, 9.924], [-2.113, -3.66, 9.924], [2.377, -8.235, 9.924], [-4.226, -7.32, 9.924], [-1.321, -6.405, 9.924], [0.0, 0.0, 9.924], [-3.434, -10.065, 9.924], [-0.528, -9.15, 9.924], [0.792, -2.745, 9.924], [-5.811, -1.83, 9.924], [-2.905, -0.915, 9.924], [-6.867, -3.66, 8.424], [-3.962, -2.745, 8.424], [-1.056, -1.83, 8.424], [-6.075, -6.405, 8.424], [-3.17, -5.49, 8.424], [-0.264, -4.575, 8.424], [-5.283, -9.15, 8.424], [-2.377, -8.235, 8.424], [0.528, -7.32, 8.424], [-7.66, -0.915, 8.424], [-4.754, 0.0, 8.424], [1.321, -10.065, 8.424], [-5.811, -1.83, 7.09], [-2.905, -0.915, 7.09], [3.17, -10.98, 7.09], [-5.018, -4.575, 7.09], [-2.113, -3.66, 7.09], [0.792, -2.745, 7.09], [-4.226, -7.32, 7.09], [-1.321, -6.405, 7.09], [1.585, -5.49, 7.09], [-3.434, -10.065, 7.09], [-0.528, -9.15, 7.09], [2.377, -8.235, 7.09]]}}], "notes_on_the_results": {"notes": ["in the first cell, the atoms of the sheet's lowest plane lie from 0.78 to 2.21 Å over the contact's top plane, and the barriers are means over places that differ by up to 0.46 eV", "in the second cell, the atoms of the sheet's lowest plane lie from 0.76 to 2.19 Å over the contact's top plane, and the barriers are means over places that differ by up to 0.42 eV", "a bond in the sheet has changed by over 10%, so the barriers only say where the free sheet's edges would lie"]}, "run_times": ["starting structure from the learned potential PET-MAD, 2 runs (108 to 120 atoms): 94 to 135 s each on 16 vCPUs (Intel Xeon).", "r²SCAN+rVV10 relaxation in our DFT code, 2 runs (108 to 120 atoms): 720 to 1,938 s each on 60 vCPUs (AMD EPYC, Intel Xeon).", "r²SCAN+rVV10 single point in our DFT code, 2 runs (108 to 120 atoms): 169 to 177 s each on 60 vCPUs (AMD EPYC, Intel Xeon).", "r²SCAN+rVV10 single points on the whole and its two parts in our DFT code, 2 runs (108 to 120 atoms): 116 to 120 s each on 60 vCPUs (AMD EPYC)."]}